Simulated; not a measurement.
{"material": "arsenene on In₂Se₃-oct", "family": "stacked monolayers of unlike semiconductors", "design": {"first": "In2Se3-oct", "second": "arsenene"}, "what": "The band offsets of one monolayer on another. The barrier for an electron is the second sheet's conduction edge less the first's, and for a hole the first's valence edge less the second's. Where a sheet's two faces are of different elements, the one named last faces the other sheet. A polar sheet's free structure may be given either way up. No sheet's stability was tested. Structures are Cartesian, in Å.", "method": "Each free sheet is relaxed in r²SCAN+rVV10 within its structure type, after a rough relaxation in PBEsol. Its band edges against the vacuum are HSE06's, with r²SCAN's shift by spin–orbit coupling. A slightly strained common cell, relaxed in r²SCAN+rVV10, adds the dipole that joining makes. It stands for a twisted or incommensurate stack, on which the spacing and binding depend. The sheets' mixing of states and screening of each other are left out, as are excitons, and an alloy is one ordered cell. All is in VASP, without spin polarisation.", "check_against_measurements": {"summary": "No barrier for electrons was scored against a measurement in this family. Five between dichalcogenides of Mo, W or Pt were missed by 0.07 eV on average (Baranowski 2017, Li 2021, Catanzaro 2023, Zhao 2024, Zhang 2025). The one that was found for another sheet, from MoS₂ into BN, is converted from two measurements for holes that disagree (Xing 2020, Huberich 2026), and the calculation is 1.3 eV under their mean. The barrier for holes failed its check, mostly through doubtful measurements that it missed by up to 2.8 eV, as from WSe₂ into SnS₂ (Zribi 2019). It was 0.4 to 0.5 eV too small into BN from three dichalcogenides (Ulstrup 2019, Sushko 2020, Magorrian 2022), and 0.4 too large from MoSe₂ into PbI₂ (Xiao 2020). From WS₂ into GaS it is 0.97 eV, against 0.58 for stoichiometric GaS and 0.92 for a sulphur-poor film (Lu 2021). The least change below is a guess from those misses. No binding energy was checked.", "properties": {"barrier for electrons": {"bar": "unchecked", "least_change_taken_as_resolved": "0.6 eV"}}, "failed": {"barrier for holes": "an error in a change of 1.12 eV, against a bar of 0.35 and 1.07 for predicting no change, mostly through three doubtful measurements among nine"}}, "first": {"name": "In2Se3-oct", "formula": "In2Se3", "structure_type": "the polar α form, whose octahedral In is nearer the other sheet for oct, and whose tetrahedral In for tet", "edges_against_the_facing_vacuum_eV": {"r2SCAN": {"valence": -6.705, "conduction": -5.499}, "HSE06": {"valence": -6.989, "conduction": -5.432}, "HSE06_with_spin_orbit_shift": {"valence": -6.934, "conduction": -5.43}}, "edges_in_this_cell's_zone": ["Γ", "Γ"], "gap_eV": 1.504, "least_direct_gap_eV": 1.504, "vacuum_rise_from_far_to_facing_side_eV": 1.433, "before_relaxing": {"symbols": ["Se", "In", "Se", "In", "Se"], "cell": [[4.0348, 0.0, 0.0], [-2.0174, 3.494239, 0.0], [0.0, 0.0, 20.217328]], "positions": [[0.0, 0.0, 7.0], [0.0, 2.329493, 8.199109], [0.0, 2.329493, 10.819109], [2.0174, 1.164746, 12.018218], [0.0, 0.0, 13.217328]]}, "relaxed": {"symbols": ["Se", "In", "Se", "In", "Se"], "cell": [[4.032916, 0.0, 0.0], [-2.016458, 3.492607, 0.0], [0.0, 0.0, 20.744168]], "positions": [[0.0, 0.0, 7.0], [-0.0, 2.328405, 8.237844], [-0.0, 2.328405, 10.748834], [2.016458, 1.164202, 12.42927], [0.0, 0.0, 13.744168]]}}, "second": {"name": "arsenene", "formula": "As", "structure_type": "a buckled honeycomb", "edges_against_the_facing_vacuum_eV": {"r2SCAN": {"valence": -5.662, "conduction": -3.724}, "HSE06": {"valence": -5.839, "conduction": -3.596}, "HSE06_with_spin_orbit_shift": {"valence": -5.713, "conduction": -3.596}}, "edges_in_this_cell's_zone": ["Γ", "0.68 Å⁻¹ from Γ"], "gap_eV": 2.117, "least_direct_gap_eV": 2.726, "vacuum_rise_from_far_to_facing_side_eV": 0.0, "before_relaxing": {"symbols": ["As", "As"], "cell": [[3.5224, 0.0, 0.0], [-1.7612, 3.050488, 0.0], [0.0, 0.0, 15.236379]], "positions": [[0.0, 0.0, 7.0], [0.0, 2.033659, 8.236379]]}, "relaxed": {"symbols": ["As", "As"], "cell": [[3.564019, 0.0, 0.0], [-1.78201, 3.086531, 0.0], [0.0, 0.0, 15.377451]], "positions": [[0.0, 0.0, 7.0], [0.0, 2.057687, 8.377451]]}}, "alignment": "type II, with electrons in In₂Se₃-oct and holes in arsenene, 0.50 eV apart", "barriers_from_first_into_second_eV": {"electron": 1.614, "hole": -1.002}, "stack": {"principal_strains": [[0.0103, 0.0103], [-0.01, -0.01]], "spacing_A": 3.495, "rigid_binding_meV_per_A2": 12.87, "rise_of_second_sheet_by_the_dipole_eV": -0.219, "before_relaxing": {"symbols": ["Se", "In", "Se", "In", "Se", "Se", "In", "Se", "In", "Se", "Se", "In", "Se", "In", "Se", "As", "As", "As", "As", "As", "As", "As", "As"], "cell": [[7.056988, 0.0, 0.0], [3.528494, 6.111531, 0.0], [0.0, 0.0, 25.451619]], "positions": [[0.0, 0.0, 7.0], [2.35233, 0.0, 8.237844], [2.35233, 0.0, 10.748834], [4.704658, 4.074354, 12.42927], [0.0, 0.0, 13.744168], [3.528494, 2.037177, 7.0], [5.880823, 2.037177, 8.237844], [5.880823, 2.037177, 10.748834], [4.704658, 0.0, 12.42927], [3.528494, 2.037177, 13.744168], [7.056988, 4.074354, 7.0], [2.35233, 4.074354, 8.237844], [2.35233, 4.074354, 10.748834], [1.176164, 2.037177, 12.42927], [7.056988, 4.074354, 13.744168], [2.074247, 3.225765, 18.451619], [3.838493, 2.207177, 17.074168], [5.602741, 3.225765, 18.451619], [7.366987, 2.207177, 17.074168], [0.31, 0.17, 18.451619], [5.60274, 5.262942, 17.074168], [3.838494, 0.17, 18.451619], [9.131234, 5.262942, 17.074168]]}, "relaxed": {"symbols": ["Se", "In", "Se", "In", "Se", "Se", "In", "Se", "In", "Se", "Se", "In", "Se", "In", "Se", "As", "As", "As", "As", "As", "As", "As", "As"], "cell": [[7.056988, 0.0, 0.0], [3.528494, 6.111531, 0.0], [0.0, 0.0, 25.596329]], "positions": [[-0.000289, 0.000286, 7.000472], [2.352835, -0.001228, 8.218082], [2.353016, -0.000557, 10.73708], [4.70661, 4.078287, 12.411021], [0.002981, 0.002348, 13.722421], [3.528389, 2.037207, 7.00209], [5.880903, 2.038112, 8.218403], [5.880124, 2.037817, 10.739407], [4.706431, -0.003605, 12.411085], [3.523538, 2.034495, 13.697903], [7.05729, 4.07372, 7.0], [2.351467, 4.074467, 8.218437], [2.352252, 4.074016, 10.738961], [8.229203, 2.036923, 12.410793], [7.057848, 4.074301, 13.721754], [2.067854, 3.227636, 18.595693], [3.844388, 2.210793, 17.229269], [5.615182, 3.23239, 18.596329], [7.368412, 2.202431, 17.202369], [0.307003, 0.168325, 18.589107], [5.59907, 5.266207, 17.201791], [3.836175, 0.163513, 18.595295], [9.128651, 5.261538, 17.203759]]}}, "run_times": ["r²SCAN+rVV10 relaxation of a free sheet in VASP, on 8×8 k-points (5 atoms): 721 s on 16 vCPUs (AMD EPYC).", "r²SCAN and HSE06 bands of a free sheet in VASP, on 12×12 k-points (5 atoms): 525 s on 16 vCPUs (Intel Xeon).", "r²SCAN bands of a free sheet with spin–orbit coupling in VASP, on 24×24 k-points (5 atoms): 746 s on 16 vCPUs (AMD EPYC).", "r²SCAN+rVV10 relaxation of a free sheet in VASP, on 9×9 k-points (2 atoms): 162 s on 16 vCPUs (AMD EPYC).", "r²SCAN and HSE06 bands of a free sheet in VASP, on 18×18 k-points (2 atoms): 73 s on 16 vCPUs (AMD EPYC).", "r²SCAN bands of a free sheet with spin–orbit coupling in VASP, on 36×36 k-points (2 atoms): 79 s on 16 vCPUs (AMD EPYC).", "r²SCAN+rVV10 search for the stack's spacing in VASP, on 3×3 k-points (23 atoms): 625 s on 16 vCPUs (Intel Xeon).", "r²SCAN+rVV10 relaxation of the stack in VASP, on 3×3 k-points (23 atoms): 737 s on 16 vCPUs (Intel Xeon).", "r²SCAN+rVV10 energy and dipole of the stack in VASP, on 3×3 k-points (23 atoms): 252 s on 16 vCPUs (AMD EPYC).", "r²SCAN+rVV10 energy and dipole of the stack's lower sheet in VASP, on 3×3 k-points (15 atoms): 241 s on 16 vCPUs (AMD EPYC).", "r²SCAN+rVV10 energy and dipole of the stack's upper sheet in VASP, on 3×3 k-points (8 atoms): 119 s on 16 vCPUs (Intel Xeon)."]}